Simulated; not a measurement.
{"formula": "CsAg5Te3", "space_group": "P4_2/mnm", "property": "point defect", "of": {"defect": "F on Te's site", "site": ["Te", "4f", 0.3998, 0.3998, 0]}, "method": {"name": "r²SCAN+rVV10 supercell at one k-point, searched from several starting structures in PBEsol, corrected for its size, and set against HSE06's band edges", "program": "VASP 6.6.1, with our DFT code for the band edges and the permittivity, and pydefect 0.10.1 for the correction"}, "notes": ["F₂ is taken as no richer than at 1000 K and 1 bar, and all else is at 0 K.", "The remaining notes are on the crystal's structure and ground state.", "The ground state's band edges weren't searched for again with spin–orbit coupling, so its gap with that may be too wide. The ground state's two gaps alone don't show whether spin–orbit coupling has inverted the bands.", "r²SCAN+rVV10 puts Cu's and Ag's filled d levels too high, so such a compound's gap is typically 0.6 to 1.1 eV too narrow, and can close."], "caution": "Some of these results are doubtful; see the notes after them.", "values": {"host_band_gap_eV": 0.52, "stable_charges": [1, -1], "further_charges_may_be_stable": true, "transition_levels": [{"charges": "+1/-1", "above_valence_band_eV": 0.48, "below_conduction_band_eV": 0.04}], "formation_energy_with_fermi_level_at_valence_band_top_eV": {"+1": 1.4, "-1": 2.37}, "formation_energy_with_fermi_level_in_mid_gap_eV": 1.66, "growth_for_these_energies": {"favours_the_defect": "most", "chemical_potentials_from_elements_at_0_K_eV": {"F": -3.42, "Te": -0.24}, "in_equilibrium_with": ["elemental Ag", "solid Ag₂Te from the Materials Project", "solid CsF from the Materials Project"]}}, "structure": {"cell": {"a": 14.619, "c": 4.547}, "sites": [["Cs", "4f", 0.1114, 0.1114, 0], ["Ag", "4g", 0.1802, 0.8198, 0], ["Ag", "8i", 0.0143, 0.3977, 0], ["Ag", "8i", 0.211, 0.415, 0], ["Te", "4f", 0.3998, 0.3998, 0], ["Te", "8i", 0.1765, 0.6146, 0]], "relaxed_in": "r²SCAN+rVV10", "starting_structure": "a measured one from the Crystallography Open Database"}, "ground_state": {"method": "r²SCAN+rVV10", "program": "our DFT code", "energy_above_hull_meV_per_atom": 0, "magnetic_order": "none"}, "notes_on_the_results": {"notes": ["Charges from +1 to −1 were calculated, in a supercell of 108 atoms whose images lie 13.6 Å apart. There, at one mean-value k-point, away from Γ, VASP relaxed eleven defect structures with PBEsol, and then, with r²SCAN+rVV10, the best at each charge that the defect held. A relaxation stops, often at its first step in the second functional, once it is predicted to gain under 4 meV more in the first or 8 meV in the second, and that gain is counted. One that runs out of steps may have up to 50 meV left. The size correction (after Kumagai and Oba) uses a static permittivity taken as 15.7 to 19.2 by axis. In our DFT code's perturbation theory with r²SCAN a polar vibration is too near zero in frequency to fix the permittivity, and that vibration is taken as real and very soft. That functional gives this crystal a direct gap of only 0.20 eV, so the permittivity is a rough one, from a coarse k-mesh that avoids the points of high symmetry. Of two sites it is on the one that is lowest at a charge of +1, by 0.18 eV in PBEsol. Its other charges were started only there, and on another site its levels may differ.", "Aligned by the mean electrostatic potential, HSE06's valence-band top lies 0.28 eV below r²SCAN+rVV10's, and its conduction-band bottom 0.09 eV above r²SCAN+rVV10's, whose gap is 0.15 eV with the supercell's settings. These values leave out spin–orbit coupling, which narrows the ground state's gap by 0.09 eV. Unless it is said below, a deep level stays put while those edges move, so its depth changes by that edge's shift.", "The level (+1/−1) takes more than one electron at once, but there the charge 0 lies 0.03 eV higher by a hydrogen-like estimate, so near that a negative U isn't shown.", "At a charge of +1, it has 3 Ag at 2.32 to 2.47 Å, where Te had 4 Ag at 2.77 to 2.81 Å and 4 Cs at 3.84 Å (of which 4 Cs are now 4.32 to 4.70 Å away and 1 Ag is now 3.14 Å away), and lies 1.1 Å off the site. At a charge of −1, it has 4 Cs at 2.92 Å and 1 Te at 3.22 Å, where Te had 4 Ag at 2.77 to 2.81 Å and 4 Cs at 3.84 Å (of which 4 Ag are now 3.71 Å away), and lies 1.3 Å off the site, and 2 Ag atoms have moved 0.8 Å off their sites.", "The level (+1/−1) lies so near the conduction-band bottom that the charge −1 may not be stable. Only the nearest neighbours are listed, so longer bonds may be left out."], "on_the_method": {"known_error": "Twenty donors' levels were 0.15 eV from measured ones on average, but the seven deeper than 0.1 eV were 0.4 off and the worst 1.4; formation energies were 0.5 eV off for Schottky and Frenkel pairs, nearly all in halides, and a like calculation of neutral oxygen vacancies was 0.8 eV off."}}, "run_times": {"this_property": ["Our DFT code, r²SCAN single point (36 atoms, 12 k-points): 41 s on 4 vCPUs (AMD EPYC).", "Our DFT code, r²SCAN single point (36 atoms, 40 k-points): 25 s on 16 vCPUs (AMD EPYC).", "Our DFT code, r²SCAN single point with band energies, 2 runs (36 atoms, 32 k-points): 27 s (bands at 3 k-points) and 40 s (bands at 33 k-points) on 16 vCPUs.", "Our DFT code, HSE06 single point, 2 runs (36 atoms, 6 k-points): 3.0 to 3.5 min each on 32 vCPUs (Intel Xeon).", "Our DFT code, HSE06 single point with band energies (36 atoms, 6 k-points, bands at 3 k-points): 6.0 min on 32 vCPUs (Intel Xeon).", "Our DFT code, r²SCAN single point with band energies (36 atoms, 20 k-points, bands at 4 k-points): 49 s on 16 vCPUs (Intel Xeon).", "Our DFT code, r²SCAN DFPT permittivity and Born charges with their ground state (36 atoms, 12 k-points): 21 min on 16 vCPUs (AMD EPYC).", "Our DFT code, r²SCAN DFPT Γ-point phonons with their ground state (36 atoms, 12 k-points): 8.6 h on 16 vCPUs (Intel Xeon).", "pydefect, finite-size charge corrections, 9 runs: 2 to 3 s each on 4 vCPUs (AMD EPYC), summing to 19 s.", "Its runs, timed or not, include those on the perfect crystal, and any on an element, but not those behind its hull of competing phases."]}}